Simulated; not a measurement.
{"formula": "Y3MoO6", "space_group": "R-3", "property": "altermagnetism and spin splitting", "method": {"name": "r²SCAN+U (U = 2.7 eV on Mo)", "program": "dft", "known_error": "Its classing of a given order agreed with a second analysis for all 137 antiferromagnets in our tests, so it is as sure as the calculated order and structure."}, "notes": ["These values belong to the calculated collinear order, which may well not be the real one, and another order would have others.", "The remaining notes are on the crystal's structure and ground state.", "The gap in r²SCAN+U may be too narrow, but a U on Mo or W can also open a gap in a crystal that is really a metal.", "r²SCAN+U can choose the wrong magnetic order, or give one to a crystal that really has none."], "structure": {"cell": {"a": 9.477, "c": 10.972}, "sites": [["Y", "18f", 0.041, 0.2664, 0.2058], ["Mo", "3a", 0, 0, 0], ["Mo", "3b", 0, 0, 0.5], ["O", "18f", 0.0265, 0.2121, 0.4039], ["O", "18f", 0.0279, 0.1859, 0.8767]], "relaxed_in": "r²SCAN+U (U = 2.7 eV on Mo)", "starting_structure": "a calculated one from the Alexandria database"}, "values": {"is_altermagnet": false, "largest_spin_moment_within_a_sphere_μB": 1.82}, "ground_state": {"method": "r²SCAN+U", "program": "dft", "energy_above_hull_meV_per_atom": 0, "magnetic_order": "antiferromagnetic"}, "notes_on_the_results": {"notes": ["In the calculated order, spins are opposed in half of the Mo1–Mo2 pairs at 5.49 Å and in half at 5.77 Å. An element's sites are numbered as they come in the structure. The real crystal's pattern can be another.", "It isn't an altermagnet, since a translation takes one spin's atoms to the other's, which makes the two spins' bands the same at every k-point. None of the orders that were searched is one."]}}